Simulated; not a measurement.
{"case": "C in place of Si at the interface of SiO₂ on Si(111), graded model", "method": "The results below are calculated by density functional theory, and not measured. Each follows the name of its functional. The learned potential PET-MAD relaxed 267 starting structures. From its lowest, r²SCAN in our DFT code (PAW, 500 eV, Gaussian smearing of 0.1 eV) relaxed 16 to 0.02 eV/Å on a shifted 3×3 k-mesh, and gave the listed sites' values on 6×6. The slab has a dipole correction. Its two ends are held, at the distance that PET-MAD's relaxation or else the clean cell gave, unless r²SCAN's stress across it was over 0.3 GPa and so reset that. HSE06, also in our DFT code, ran on the whole cell at r²SCAN's structures. Its value is its difference from r²SCAN on 3×3, added to r²SCAN's. Taking that on 2×2 instead moves the energies and shifts that are given by up to 0.01 eV. For the lower density, only each region's lowest site, and any undistorted rival of a distorted one, were relaxed again by r²SCAN in a wider cell, with spin where they had it and values on 3×3. The meshes leave a change of under about 0.03 eV between the densities unresolved. A site has spin only where a moment is given. Nothing has spin–orbit coupling.", "check_against_measurements": "This method failed its check against measurements: at Si/SiO₂, r²SCAN missed six segregation energies from silicon's interior by 0.46 eV (root mean square), binding all five donors and acceptors 0.4 to 0.5 eV too weakly, and HSE06 did no better. Four energies that involve the oxide's interior put the dopant 2.5 to 4.6 eV too high there, and five potential steps missed measured changes in the band offset, mostly at unknown densities of dopant, by 1.06 eV, against 0.64 eV for guessing no change. No measurement tested the offsets themselves, which site is lowest, or any interface but SiO₂ on Si and on SiC.", "numerical_checks": "In 13 cases at insulators, r²SCAN single points in VASP came within 0.06 eV of our DFT code's for one segregation energy each and any shift, and a finer k-mesh moved those by up to 0.03 eV. A longer search found one lower site for that energy, of N by 0.18 eV, and a form of Se in Si that only a dense sheet can take.", "limits": "This is one ordered interface at 0 K, with one dopant atom in each cell. It has no steps, dislocations, vacancies, clusters or second phases, which can dominate a real sample, and nothing tests whether so much of the dopant would dissolve.", "interface": "Calculated figures here are r²SCAN's, unless another method is named. The slab has 31 Å of Si(111), at r²SCAN's lattice constant (a = 5.444 Å), under 14 Å of SiO₂. The oxide is one small network of SiO₄ tetrahedra, of about 2.1 g/cm³ on average, which stands in for the glass but repeats with the cell. The middle of its widest cage is about 3.1 Å from the nearest atom. No bond dangles, and hydrogen closes both outer faces. The cell has four Si atoms that bond both to O and to the semiconductor, with which they are counted. They lie over 2.3 Å of height, and of them two have one O neighbour and two have three O neighbours. One O atom bridges two of them. It is from 256 networks that were annealed by switching bonds under a model of springs. Of the denser ones with this bonding, the learned potential PET-MAD picked and annealed four of low energy, and r²SCAN's energies chose among those. A real interface has many local structures, and this is only one. It was relaxed in r²SCAN with its top free, and its outer atoms at both ends are held from then on. Two dozen coolings of 3 ps with PET-MAD, which began at 700 to 1900 K, all returned to it.", "definitions": "The segregation energy is that of the cell with C on the lowest site found at the interface, less that with it on the lowest found in one side's interior, both in place of Si. It is negative where the dopant prefers the interface, which reaches from about 3.8 Å under the boundary to 3.1 Å over it. The boundary is the height at which Si, below, meets SiO₂. The energies in sites count from that lowest site at the interface. Every cell is neutral and has one dopant, so in an interior too the dopants form a sheet. Its carriers can pass to the other side, 1 to 2 nm away, so that reference isn't a bulk crystal's at a set Fermi level. The shift, or potential step, is the rise that the dopant gives to the bands of SiO₂ against those of Si, from the electrostatic potential at each side's deep atoms. C was also tried in place of O or as an interstitial, with DFT only where the potential put that near the lowest. Sites that replace different atoms are compared at the chemical potentials that the crystals Si and SiO₂ set, which is the oxygen-poor limit, with silica or germania in the quartz form.", "dopant_density_in_1e14_per_cm2": 1.95, "segregation_energy_eV": {"from the interior of Si": {"r2SCAN": -0.39, "HSE06": -0.37}, "from the interior of SiO₂": {"r2SCAN": null, "HSE06": null}}, "potential_step_eV": {"r2SCAN": -0.05, "HSE06": -0.04}, "lowest_site_at_the_interface": {"relaxed_in": "r2SCAN", "place": "the second atomic layer of Si", "sort": "in place of Si", "height_over_the_boundary_A": -1.9, "neighbours": "4 Si at 1.93 to 2.11 Å", "replaces_atom": 1}, "partition_energy_eV": {"inside SiO₂ less inside Si": {"r2SCAN": null, "HSE06": null}}, "at_a_lower_density_in_r2SCAN": {"dopant_density_in_1e14_per_cm2": 0.49, "segregation_energy_eV": {"from the interior of Si": -0.47, "from the interior of SiO₂": null}, "potential_step_eV": -0.02, "neighbours_at_the_interface": "4 Si at 1.94 to 2.04 Å"}, "sites": [{"relaxed_in": "r2SCAN", "place": "the interior of Si", "sort": "in place of Si", "height_over_the_boundary_A": -14.4, "neighbours": "4 Si at 1.98 to 2.08 Å", "replaces_atom": 33, "counts_as_the_interface": false, "energy_eV": {"r2SCAN": 0.39, "HSE06": 0.37}}, {"relaxed_in": "r2SCAN", "place": "the sixth atomic layer of Si", "sort": "in place of Si", "height_over_the_boundary_A": -8.1, "neighbours": "4 Si at 1.98 to 2.08 Å", "replaces_atom": 19, "counts_as_the_interface": false, "energy_eV": {"r2SCAN": 0.37}}, {"relaxed_in": "r2SCAN", "place": "the third atomic layer of Si", "sort": "in place of Si", "height_over_the_boundary_A": -2.6, "neighbours": "4 Si at 2.01 to 2.12 Å", "replaces_atom": 7, "counts_as_the_interface": true, "energy_eV": {"r2SCAN": 0.48}, "potential_step_eV": {"r2SCAN": -0.07}}, {"relaxed_in": "r2SCAN", "place": "the third atomic layer of Si", "sort": "in place of Si", "height_over_the_boundary_A": -2.6, "neighbours": "4 Si at 2.00 to 2.09 Å", "replaces_atom": 8, "counts_as_the_interface": true, "energy_eV": {"r2SCAN": 0.27}, "potential_step_eV": {"r2SCAN": -0.08}}, {"relaxed_in": "r2SCAN", "place": "the third atomic layer of Si", "sort": "in place of Si", "height_over_the_boundary_A": -2.6, "neighbours": "4 Si at 2.00 to 2.07 Å", "replaces_atom": 6, "counts_as_the_interface": true, "energy_eV": {"r2SCAN": 0.01, "HSE06": 0.02}, "potential_step_eV": {"r2SCAN": -0.15, "HSE06": -0.14}}, {"relaxed_in": "r2SCAN", "place": "the first atomic layer of Si", "sort": "in place of Si", "height_over_the_boundary_A": -1.9, "neighbours": "1 O at 1.43 Å and 3 Si at 2.10 to 2.11 Å", "replaces_atom": 87, "counts_as_the_interface": true, "energy_eV": {"r2SCAN": 2.06}, "potential_step_eV": {"r2SCAN": -0.03}}, {"relaxed_in": "r2SCAN", "place": "the second atomic layer of Si", "sort": "in place of Si", "height_over_the_boundary_A": -1.9, "neighbours": "4 Si at 1.93 to 2.11 Å", "replaces_atom": 1, "counts_as_the_interface": true, "energy_eV": {"r2SCAN": 0.0, "HSE06": 0.0}, "potential_step_eV": {"r2SCAN": -0.05, "HSE06": -0.04}}, {"relaxed_in": "r2SCAN", "place": "the interior of SiO₂", "sort": "in place of Si", "height_over_the_boundary_A": 6.5, "neighbours": "4 O at 1.37 to 1.39 Å", "replaces_atom": 89, "counts_as_the_interface": false, "energy_eV": {"r2SCAN": 4.7, "HSE06": 4.26}, "raises_the_upper_ends_levels_against_the_lowers_by_eV": {"r2SCAN": 0.12}}, {"relaxed_in": "r2SCAN", "place": "the interior of SiO₂", "sort": "in place of O", "height_over_the_boundary_A": 7.0, "neighbours": "2 Si at 1.75 to 1.78 Å", "replaces_atom": 131, "counts_as_the_interface": false, "energy_eV": {"r2SCAN": 3.15}, "raises_the_upper_ends_levels_against_the_lowers_by_eV": {"r2SCAN": 0.38}}, {"relaxed_in": "r2SCAN", "place": "the interior of SiO₂", "sort": "in place of O", "height_over_the_boundary_A": 8.2, "neighbours": "2 Si at 1.78 to 1.82 Å", "replaces_atom": 126, "moved_off_that_site_A": 0.5, "counts_as_the_interface": false, "energy_eV": {"r2SCAN": 3.04}, "raises_the_upper_ends_levels_against_the_lowers_by_eV": {"r2SCAN": 0.39}}], "change_in_an_electrons_potential_energy": {"about": "In r²SCAN, with the dopant on that lowest site: the median over the other atoms in slices of 4 Å, against the deep atoms of Si.", "height_over_the_boundary_A": [-31, -26, -22, -18, -14, -9, -5, -2, 2, 6, 9, 13], "eV": [0.0, 0.0, 0.0, 0.0, 0.0, 0.0, -0.01, -0.06, -0.07, -0.05, -0.05, -0.05]}, "why_null": ["For r²SCAN's segregation energy from SiO₂, HSE06's segregation energy from SiO₂, r²SCAN's partition energy, HSE06's partition energy and the lower density's energy from SiO₂: such values for the interior of SiO₂ missed measurements by 2.5 eV or more, so the calculated energies in the oxide are given only in sites."], "structures": {"about": "Cartesian positions in Å, both relaxed in r²SCAN. The doped one has the lowest site at the interface, and began from PET-MAD's relaxed structure. Atoms count from 1.", "cell": [[7.6995, 0.0, 0.0], [-3.8497, 6.668, 0.0], [0.0, 0.0, 60.2176]], "boundary_z": 38.9, "held_atoms": [73, 74, 75, 76, 77, 78, 79, 80, 81, 82, 83, 84, 88, 96, 98, 102, 103, 104, 105, 108, 119, 133, 134, 135], "clean": ["Si 3.789 2.244 37.041", "Si -1.295 5.736 52.048", "Si -1.685 6.192 42.658", "Si 0.857 3.783 44.767", "Si 0.052 4.453 36.279", "Si 3.838 4.460 36.265", "Si 5.787 1.191 36.308", "Si 1.938 1.031 36.270", "Si 0.026 4.449 33.906", "Si 3.858 4.452 33.897", "Si 5.790 1.135 33.926", "Si 1.940 1.076 33.901", "Si 3.856 2.221 33.125", "Si 1.939 5.578 33.122", "Si -1.907 5.536 33.100", "Si 0.024 2.221 33.125", "Si 3.861 2.222 30.768", "Si 1.938 5.566 30.765", "Si -1.909 5.547 30.750", "Si 0.017 2.223 30.769", "Si 0.015 0.002 29.978", "Si 1.938 3.340 29.984", "Si -1.912 3.325 29.975", "Si 3.861 0.002 29.975", "Si 0.012 0.001 27.621", "Si 1.936 3.336 27.625", "Si -1.913 3.329 27.619", "Si 3.861 0.001 27.619", "Si 0.010 4.445 26.836", "Si 3.861 4.446 26.837", "Si 5.786 1.109 26.831", "Si 1.935 1.114 26.836", "Si 0.009 4.445 24.479", "Si 3.859 4.445 24.479", "Si 5.784 1.110 24.475", "Si 1.934 1.113 24.479", "Si 3.859 2.223 23.692", "Si 1.934 5.556 23.692", "Si -1.916 5.558 23.694", "Si 0.009 2.223 23.692", "Si 3.858 2.223 21.335", "Si 1.933 5.556 21.335", "Si -1.917 5.557 21.336", "Si 0.008 2.223 21.335", "Si 0.007 0.001 20.550", "Si 1.932 3.334 20.549", "Si -1.918 3.335 20.550", "Si 3.857 0.001 20.550", "Si 0.006 0.000 18.193", "Si 1.931 3.334 18.192", "Si -1.919 3.335 18.193", "Si 3.855 0.001 18.193", "Si 0.005 4.446 17.407", "Si 3.855 4.446 17.407", "Si 5.780 1.112 17.407", "Si 1.930 1.112 17.407", "Si 0.004 4.446 15.050", "Si 3.853 4.446 15.050", "Si 5.778 1.112 15.050", "Si 1.928 1.112 15.050", "Si 3.853 2.223 14.264", "Si 1.928 5.557 14.264", "Si -1.922 5.557 14.264", "Si 0.003 2.223 14.264", "Si 3.851 2.223 11.908", "Si 1.926 5.557 11.908", "Si -1.923 5.557 11.908", "Si 0.001 2.223 11.908", "Si -3.849 6.669 11.122", "Si 1.926 3.335 11.122", "Si -1.924 3.335 11.122", "Si 0.001 6.669 11.122", "Si 0.000 0.000 8.771", "Si 1.925 3.334 8.771", "Si -1.925 3.334 8.771", "Si 3.850 0.000 8.771", "Si 0.000 4.445 7.985", "Si 3.850 4.445 7.985", "Si 5.775 1.111 7.985", "Si 1.925 1.111 7.985", "H 0.000 4.445 6.500", "H 3.850 4.445 6.500", "H 5.775 1.111 6.500", "H 1.925 1.111 6.500", "Si -1.904 5.469 37.110", "Si 3.105 3.646 46.582", "Si 1.947 5.629 37.051", "Si 0.080 0.818 52.317", "Si -2.746 5.653 45.387", "Si -0.093 1.109 43.765", "Si 3.566 2.228 39.372", "Si 1.337 6.177 42.765", "Si 0.084 2.233 37.060", "Si -0.803 4.765 47.230", "Si 5.786 0.023 39.936", "Si 1.693 5.577 51.479", "Si 1.680 5.871 48.412", "Si 5.804 2.817 51.201", "Si 5.242 2.240 48.218", "Si 0.310 2.206 39.399", "Si -1.910 4.358 40.043", "H 4.906 2.483 52.315", "H 0.330 1.313 53.677", "H -1.383 5.410 53.483", "H 1.671 4.153 51.835", "O -0.533 3.471 40.025", "O -1.376 3.331 47.708", "O 0.215 6.229 51.703", "O 5.087 2.383 49.819", "O 5.704 0.724 47.874", "O -1.918 5.229 41.394", "O 1.965 5.642 38.703", "O 1.986 2.980 45.621", "O 3.679 0.086 42.663", "O 2.537 4.843 47.514", "O -1.851 5.404 44.061", "O 4.409 3.483 40.011", "O 1.441 4.862 43.708", "O 2.789 6.329 52.411", "O 1.941 2.199 39.789", "O 1.048 0.706 42.669", "O 3.819 2.529 47.499", "O 0.120 5.420 48.374", "O 1.867 5.801 41.282", "O -1.902 5.364 38.763", "O -1.954 5.821 46.794", "O -0.049 2.699 43.995", "O 4.413 0.911 39.868", "O 6.118 0.715 43.301", "O 4.131 4.284 45.526", "O 0.046 4.585 45.885", "O 2.169 5.783 49.944", "O -0.477 2.026 51.377", "O -1.619 4.412 51.168", "O 1.471 0.231 51.704", "O 7.172 0.895 39.934", "O 0.210 0.306 45.146"], "doped": ["C 3.821 2.241 37.137", "Si -1.295 5.736 52.048", "Si -1.718 6.155 42.638", "Si 0.855 3.797 44.744", "Si 0.092 4.462 36.379", "Si 3.911 4.203 36.479", "Si 5.575 1.269 36.487", "Si 2.182 1.202 36.449", "Si 0.078 4.462 34.030", "Si 3.919 4.412 34.097", "Si 5.794 1.156 34.103", "Si 2.028 1.114 34.075", "Si 3.907 2.233 33.213", "Si 2.009 5.584 33.311", "Si -1.868 5.555 33.293", "Si 0.067 2.219 33.315", "Si 3.904 2.233 30.879", "Si 1.994 5.576 30.946", "Si -1.876 5.564 30.933", "Si 0.056 2.222 30.949", "Si 0.058 0.011 30.136", "Si 1.968 3.352 30.147", "Si -1.859 3.343 30.138", "Si 3.906 -0.002 30.144", "Si 0.050 0.009 27.780", "Si 1.968 3.346 27.787", "Si -1.869 3.342 27.781", "Si 3.900 0.001 27.785", "Si 0.048 4.453 26.986", "Si 3.898 4.451 27.002", "Si 5.822 1.118 26.998", "Si 1.976 1.121 27.002", "Si 0.042 4.452 24.631", "Si 3.891 4.451 24.643", "Si 5.816 1.117 24.640", "Si 1.968 1.119 24.642", "Si 3.890 2.229 23.853", "Si 1.967 5.563 23.852", "Si -1.886 5.565 23.853", "Si 0.041 2.228 23.852", "Si 3.883 2.228 21.495", "Si 1.960 5.562 21.494", "Si -1.892 5.563 21.495", "Si 0.034 2.227 21.494", "Si 0.032 0.005 20.706", "Si 1.957 3.339 20.708", "Si -1.892 3.339 20.709", "Si 3.882 0.005 20.709", "Si 0.026 0.004 18.348", "Si 1.950 3.338 18.350", "Si -1.899 3.338 18.350", "Si 3.875 0.004 18.350", "Si 0.024 4.450 17.563", "Si 3.874 4.449 17.563", "Si 5.798 1.116 17.563", "Si 1.949 1.116 17.562", "Si 0.017 4.448 15.205", "Si 3.867 4.448 15.205", "Si 5.792 1.114 15.205", "Si 1.942 1.114 15.205", "Si 3.866 2.225 14.418", "Si 1.941 5.559 14.418", "Si -1.909 5.559 14.418", "Si 0.016 2.225 14.418", "Si 3.859 2.224 12.060", "Si 1.934 5.558 12.061", "Si -1.916 5.558 12.061", "Si 0.009 2.224 12.061", "Si -3.842 6.670 11.274", "Si 1.933 3.336 11.274", "Si -1.917 3.336 11.274", "Si 0.008 6.670 11.274", "Si 0.000 0.000 8.921", "Si 1.925 3.334 8.921", "Si -1.925 3.334 8.921", "Si 3.850 0.000 8.921", "Si 0.000 4.445 8.135", "Si 3.850 4.445 8.135", "Si 5.775 1.111 8.135", "Si 1.925 1.111 8.135", "H 0.000 4.445 6.650", "H 3.850 4.445 6.650", "H 5.775 1.111 6.650", "H 1.925 1.111 6.650", "Si -1.822 5.518 37.211", "Si 3.114 3.666 46.567", "Si 2.008 5.581 37.138", "Si 0.080 0.818 52.317", "Si -2.727 5.677 45.394", "Si -0.116 1.105 43.757", "Si 3.706 2.224 39.067", "Si 1.301 6.234 42.759", "Si 0.066 2.243 37.082", "Si -0.803 4.765 47.233", "Si 5.907 0.053 39.911", "Si 1.693 5.577 51.479", "Si 1.683 5.877 48.411", "Si 5.804 2.817 51.201", "Si 5.227 2.248 48.221", "Si 0.418 2.230 39.361", "Si -1.794 4.346 40.026", "H 4.906 2.483 52.315", "H 0.330 1.313 53.677", "H -1.383 5.410 53.483", "H 1.671 4.153 51.835", "O -0.397 3.483 40.066", "O -1.391 3.343 47.722", "O 0.215 6.229 51.703", "O 5.075 2.384 49.824", "O 5.692 0.733 47.876", "O -1.958 5.096 41.445", "O 2.134 5.567 38.782", "O 2.009 3.013 45.581", "O 3.630 0.098 42.571", "O 2.543 4.863 47.499", "O -1.812 5.435 44.082", "O 4.560 3.474 39.703", "O 1.392 4.907 43.688", "O 2.789 6.329 52.411", "O 2.098 2.216 39.567", "O 0.976 0.634 42.634", "O 3.809 2.542 47.492", "O 0.128 5.413 48.375", "O 1.902 5.915 41.297", "O -1.703 5.477 38.862", "O -1.936 5.844 46.802", "O -0.016 2.698 43.955", "O 4.555 0.931 39.616", "O 6.058 0.762 43.362", "O 4.159 4.302 45.528", "O 0.035 4.555 45.887", "O 2.172 5.784 49.943", "O -0.477 2.026 51.377", "O -1.619 4.412 51.168", "O 1.471 0.231 51.704", "O 7.303 0.911 39.933", "O 0.215 0.319 45.142"]}, "run_times": ["r²SCAN relaxation in our DFT code, 22 runs (137 to 138 atoms): 70 to 279 s each on 16 vCPUs (AMD EPYC).", "search of the dopant's sites with the learned potential PET-MAD (137 atoms): 642 s on 16 vCPUs (AMD EPYC).", "r²SCAN single point in our DFT code, 27 runs (2 to 137 atoms): 4 to 243 s each on 16 vCPUs (AMD EPYC).", "HSE06 single point in our DFT code, 10 runs (137 atoms): 67 to 186 s each on 16 vCPUs (AMD EPYC).", "r²SCAN relaxation in our DFT code, 4 runs (548 atoms): 217 to 1,094 s each on 32 vCPUs (AMD EPYC).", "r²SCAN single point in our DFT code, 4 runs (548 atoms): 180 to 589 s each on 32 vCPUs (AMD EPYC).", "r²SCAN band edges of a bulk crystal in our DFT code, 2 runs (2 atoms): 4 to 5 s each on 16 vCPUs (AMD EPYC).", "HSE06 band edges of a bulk crystal in our DFT code (2 atoms): 6 s on 16 vCPUs (AMD EPYC)."]}